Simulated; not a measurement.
{"formula": "C13H15F3N2OS", "space_group": "P2_1", "property": "refractive index and optical absorption", "method": {"name": "r²SCAN+rVV10 by independent particles, moved to HSE06's gap, without excitons, local fields, phonons or spin–orbit coupling", "program": "dft", "known_error": "In our tests on three crystals of molecules or rare-gas atoms the refractive index was 6 to 9% too high, partly because their relaxed cells are denser than the measured ones."}, "notes": ["Local fields, which are strong in a molecule or a molecular ion, would lower the index most along its bonds, and can halve the birefringence, though they hardly changed a carbonate's.", "The onsets rest on HSE06's gap, which is too narrow in such crystals, and leave out excitons, which lower a real edge and so take back much of that error, or reverse it. In our two tests, that gap lay 0.3 and 0.4 eV above the measured edge of absorption.", "Coordinates of k are in the reciprocal axes of the conventional cell.", "The remaining notes are on the crystal's structure and ground state.", "In a crystal of molecules, the gap in r²SCAN+rVV10 was typically 35 to 45% narrower than by G₀W₀ in our tests."], "values": {"refractive_index_at_long_wavelengths": 1.62, "electronic_permittivity": 2.64, "refractive_index_at_589_nm": 1.65, "refractive_index_at_589_nm_by_polarisation": {"at 13° from c": 1.6, "along b": 1.62, "at 12° from a": 1.72}, "birefringence_at_long_wavelengths": 0.114, "birefringence_at_589_nm": 0.123, "abbe_number": 37, "onset_of_direct_absorption_at_1_per_μm_eV": 4.98, "onset_above_band_gap_eV": 0.03, "onset_of_direct_absorption_at_10_per_μm_eV": 5.43, "direct_absorption_at_589_nm_per_μm": 0, "efficiency_of_an_ideal_solar_cell_0.5_μm_thick_by_direct_absorption_percent": 0.0}, "structure": {"cell": {"a": 9.133, "b": 7.669, "c": 10.153, "beta": 90.95}, "sites": [["C", "2a", 0.0081, 0, 0.2986], ["C", "2a", 0.1587, 0.9512, 0.2631], ["C", "2a", 0.1852, 0.768, 0.3262], ["C", "2a", 0.1914, 0.8934, 0.8247], ["C", "2a", 0.227, 0.215, 0.4041], ["C", "2a", 0.2695, 0.08, 0.3215], ["C", "2a", 0.2818, 0.0356, 0.891], ["C", "2a", 0.2966, 0.1938, 0.8011], ["C", "2a", 0.3316, 0.3296, 0.4552], ["C", "2a", 0.4169, 0.0589, 0.2916], ["C", "2a", 0.4315, 0.973, 0.9393], ["C", "2a", 0.4782, 0.3086, 0.425], ["C", "2a", 0.4791, 0.6721, 0.6562], ["H", "2a", 0.0758, 0.9296, 0.8193], ["H", "2a", 0.0999, 0.846, 0.0796], ["H", "2a", 0.1127, 0.2329, 0.4282], ["H", "2a", 0.2009, 0.7688, 0.8758], ["H", "2a", 0.1912, 0.2323, 0.7591], ["H", "2a", 0.2288, 0.8757, 0.7241], ["H", "2a", 0.2971, 0.4346, 0.5188], ["H", "2a", 0.3433, 0.306, 0.8534], ["H", "2a", 0.3691, 0.1604, 0.7203], ["H", "2a", 0.3649, 0.6526, 0.6789], ["H", "2a", 0.4215, 0.8586, 1.0022], ["H", "2a", 0.4503, 0.9542, 0.2275], ["H", "2a", 0.4409, 0.8985, 0.535], ["H", "2a", 0.4899, 0.0747, 0.9943], ["H", "2a", 0.4974, 0.9381, 0.8544], ["O", "2a", 0.0327, 0.1689, 0.9849], ["N", "2a", 0.1112, 0.5355, 0.6778], ["N", "2a", 0.1742, 0.9323, 0.1208], ["S", "2a", 0.1821, 0.1228, 0.0347], ["F", "2a", 0.0827, 0.6539, 0.2866], ["F", "2a", 0.1791, 0.7798, 0.4578], ["F", "2a", 0.3153, 0.703, 0.2948]], "relaxed_in": "r²SCAN+rVV10", "starting_structure": "a measured one from the Crystallography Open Database"}, "ground_state": {"method": "r²SCAN+rVV10", "program": "dft", "energy_above_hull_meV_per_atom": 291, "magnetic_order": "none"}, "notes_on_the_results": {"notes": ["Every transition is moved up by 1.01 eV, which makes the least direct gap 4.98 eV, as in HSE06. The band gap in HSE06 is 4.95 eV, and without phonons nothing is absorbed between the two.", "The transition across r²SCAN+rVV10's least direct gap, at the zone-boundary point k = (0, 0, 0.5), is forbidden or nearly so: its Kane energy 2|p|²/m is under 0.01 eV. The first transition at that point whose mean Kane energy is 1 eV or more lies 1.04 eV higher.", "The polarisations' onsets lie close together: their spread, from where one reaches 1 per μm to where all do, is 0.05 eV.", "Up to 12 eV, the mean ε₂, smoothed by 0.1 eV, has 6 peaks, of which the lowest in energy and the most prominent are 0.37 at 5.5 eV, 3.6 at 6.4 eV, 1.3 at 8.0 eV and 1.9 at 9.5 eV.", "The remaining notes are on the crystal's structure and ground state.", "Its volume ends 7% smaller than in the measured structure from which it began. The calculation leaves out thermal and zero-point expansion."]}, "run_times": {"this_property": ["HSE06 single point with band energies (70 atoms, 8 k-points, bands at 4 k-points): 42 s on 32 vCPUs (Intel Xeon).", "r²SCAN+rVV10 single point with independent-particle optics (70 atoms, 24 k-points, 281 bands, k·p interpolation between the k-points): 72 s on 16 vCPUs (AMD EPYC).", "r²SCAN+rVV10 single point with independent-particle optics (70 atoms, 24 k-points, 1 k-point for the optics, 106 empty bands): 31 s on 16 vCPUs (AMD EPYC).", "Together these used 50 vCPU-minutes."]}}